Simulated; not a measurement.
{"formula": "InGaN2", "space_group": "Pmc2_1", "property": "point defect", "of": {"defect": "C on N's site", "site": ["N", "2a", 0, 0.1838, 0.6014]}, "method": {"name": "HSE06 supercell at one k-point, with the atoms held where r²SCAN left them after a search in PBEsol, and corrected for its size", "program": "VASP 6.6.1, with our DFT code for the band gap and the permittivities, and pydefect 0.10.1 for the correction", "known_error": "Only two deep acceptors' levels were checked, which were 0.06 and 0.13 eV deeper than measured; it binds localised holes less deeply than our study in r²SCAN, by up to 2 eV in the widest gaps."}, "notes": ["Only the nearest neighbours are listed, so longer bonds may be left out."], "structure": {"cell": {"a": 3.344, "b": 5.855, "c": 5.452}, "sites": [["In", "2a", 0, 0.1736, 0], ["Ga", "2b", 0.5, 0.3394, 0.499], ["N", "2a", 0, 0.1838, 0.6014], ["N", "2b", 0.5, 0.3573, 0.1423]], "relaxed_in": "r²SCAN", "starting_structure": "an ordered model of a disordered alloy, made by putting other elements into a structure from the Materials Project or the Crystallography Open Database and relaxing it with the learned potential PET-OMat"}, "values": {"host_band_gap_eV": 1.59, "stable_charges": [0, -1], "further_charges_may_be_stable": true, "transition_levels": [{"charges": "0/-1", "above_valence_band_eV": 0.67, "below_conduction_band_eV": 0.92}]}, "ground_state": {"method": "r²SCAN", "program": "our DFT code", "energy_above_hull_meV_per_atom": 33, "magnetic_order": "none"}, "notes_on_the_results": {"notes": ["Charges from +1 to −1 were calculated, in a supercell of 64 atoms whose images lie 10.4 Å apart. There, at one mean-value k-point, away from Γ, VASP relaxed eight defect structures with PBEsol, and then, with r²SCAN, the best at each charge that the defect held. A relaxation stops, often at its first step in the second functional, once it is predicted to gain under 4 meV more in the first or 8 meV in the second, and that gain is counted. One that runs out of steps may have up to 50 meV left. The size correction (after Kumagai and Oba) uses a static permittivity of 11.2 to 12.4 by axis. Of two sites it is on the one that is lowest at a charge of −1, by 0.28 eV in PBEsol. Its other charges were started only there, and on another site its levels may differ.", "VASP then ran HSE06 on three of the defect's structures and on the perfect cell, with the atoms held. Those are the states that were stable in r²SCAN or might become so, and the hybrid hasn't tested any other charge. The valence-band top is the perfect cell's highest level, moved by r²SCAN's step from its k-point to the true top, and the gap of 1.6 eV is HSE06's by our DFT code.", "As the Fermi level rises through the gap, the defect's charge goes from 0 to −1. (0/−1) lies 0.67 eV above the valence-band top and 0.92 eV below the conduction-band bottom. No positive state was found to be stable in the gap (but no starting structure put a second hole into the first one's distortion).", "Counting from the valence-band top, the study from r²SCAN's energies, in the same gap, has (0/−1) at 0.61 eV. That study's energy at a charge of 0 isn't plain r²SCAN's, whose self-interaction tends to spread a carrier. The trapped hole's energy is taken from its orbital, as calculated in the same structure without that carrier.", "At a charge of −1, it has 2 Ga at 1.97 Å and 2 In at 2.15 Å, where N had 2 Ga at 1.98 Å and 2 In at 2.17 Å. At a charge of 0, with one unpaired electron and 37% of the atoms' spin on one C, it has 2 Ga at 2.01 Å and 2 In at 2.17 to 2.22 Å, where N had 2 Ga at 1.98 Å and 2 In at 2.17 Å.", "With self-interaction taken out, the study in r²SCAN traps a hole 0.61 eV from the valence-band top, at a charge of 0. Methods can differ by half an eV or more on such a carrier, even on one structure.", "The remaining notes are on the crystal's structure and ground state.", "At its size, the gap in r²SCAN is typically 20 to 40% too narrow, by our tests, and can be under half the real one."]}, "run_times": {"this_property": ["Our DFT code, r²SCAN single point (8 atoms, 90 k-points): 5 s on 4 vCPUs (AMD EPYC).", "Our DFT code, HSE06 single point (8 atoms, 160 k-points): 19 s on 16 vCPUs (AMD EPYC).", "Our DFT code, r²SCAN single point with band energies (8 atoms, 250 k-points, bands at 4 k-points): 8 s on 4 vCPUs (AMD EPYC).", "Our DFT code, r²SCAN DFPT Γ-point phonons, permittivity and Born charges with their ground state (8 atoms, 224 k-points, further k-points of its own for the field's response): 33 s on 16 vCPUs (AMD EPYC).", "pydefect, finite-size charge corrections, 13 runs: 2 to 3 s each on 4 vCPUs (AMD EPYC), summing to 35 s.", "Its runs, timed or not, include those on the perfect crystal, and the semilocal search for the defect's structures."]}}